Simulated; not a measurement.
{"property": "migration barrier of a dopant or an impurity", "host": "WSe2", "host_structure": "bulk 2H", "guest": "Ti", "defect": "interstitial Ti", "charge": 2, "unpaired_electrons": 2, "choice_of_charge": "A rough first look in r²SCAN tried the charges +4, +3, +2, +1 and 0, and set aside +4 and 0, for which it had no lowest form that held its carriers. This one was taken as the lowest of the rest over part of the gap. It needn't be the stable one at a given Fermi level.", "definition": "The highest point of the lowest path that was found on which the guest can travel without end in at least one direction, counted from the defect's lowest form (a form is a relaxed local minimum), at a fixed charge and spin. As for diffusion in equilibrium, the path needn't pass through that form, though a guest that starts there has to get out of it first. The guest may take a host atom's site while that atom stays beside it (within 3.3 Å for the lowest form, unless the path has a lower one, and about 4.7 Å on the way, or 0.3 Å more in the larger cell). It leaves out the energy to form the defect, and any trapping at others.", "method": "Plane-wave PAW DFT in our DFT code, on the host's measured lattice (Schutte et al., 1987, doi:10.1016/0022-4596(87)90057-0), with the supercell fixed and all atoms free, but for one far atom in each layer, whose two coordinates along the layer were fixed to keep the layers in register. Forms were relaxed from many starts and joined by climbing-image elastic bands, in r²SCAN at 420 eV, in 72 sites with one mean-value k-point. The search then went on from its low forms and hops in 192 sites with one mean-value k-point. In all it took 76 relaxations and 32 bands in r²SCAN. r²SCAN's barrier is from single points on the deciding structures, at 520 eV with 2×2×2 k-points. HSE06's adds to each of those the change from r²SCAN to HSE06 in the 72-site cell, where both relaxed the forms and the bands. HSE06 had no search of its own. The number of unpaired electrons was held, and a path on which it changes could be lower. A charged cell has a uniform background, and no correction, which would nearly cancel in a barrier. There is no zero-point, thermal, spin–orbit or added dispersion term.", "known_errors": "Against measured barriers of interstitials, r²SCAN missed 13 in covalent semiconductors, mostly silicon, by 0.11 eV on average (at worst 0.75 too low); 5 of H, Li and He in TiO₂, SnO₂ and In₂O₃ by 0.42 eV on average (at worst 1.15 too low); and 10 loosely measured ones, most in nitrides, by 0.43 eV on average (at worst 1.15 too low). HSE06 did about as well. None was of a halogen or in HfO₂, ZrO₂ or Al₂O₃, and a measured barrier can include trapping or be along a harder direction. The search can miss a lower form or path. A second one, with other random starts and twice the effort, moved 3 of 97 barriers by over 0.1 eV. VASP, on the same structures, came within 0.02 eV of 18 r²SCAN barriers of closed-shell defects in hosts with a gap, on average, and 0.11 at worst.", "doubts": ["Some of these results are doubtful; see the notes after them."], "migration_barrier_eV": {"r2SCAN": 1.01, "HSE06": 0.99}, "r2SCAN_barrier_is_for_travel": "within the (0 0 1) plane", "directions": {"about": "These are r²SCAN's as relaxed, and those by extent count from form A. Directions and planes are in the conventional cell, and stand for their equivalents, which together may span more dimensions than one path does. All but the lowest had a lighter search, and so are upper bounds.", "r2SCAN_barriers_by_extent_of_travel_eV": {"within the (0 0 1) plane": 1.02}}, "path": {"about": "Structures and energies here are r²SCAN's as relaxed, before the final single points, and energies count from form A. A letter stands for all of a form's copies by symmetry, and a hop may be taken either way. Up to five of the lowest forms are listed, with those on the path. Other atoms than those named may lie well off their sites.", "forms": {"A": {"r2SCAN_energy_eV": 0.0, "is": "Ti between the sites. Nearest to the guest are 6 Se at 2.56 Å."}, "B": {"r2SCAN_energy_eV": 0.96, "is": "Ti between the sites. Nearest to the guest are 4 Se at 2.37 to 2.44 Å."}, "C": {"r2SCAN_energy_eV": 3.22, "is": "Ti 0.6 Å from a site of W, with a displaced W atom 2.4 Å from it. Nearest to the guest are 2 Se at 2.36 Å, 1 W at 2.37 Å, 2 W at 2.79 to 2.83 Å and 4 Se at 2.85 to 2.91 Å."}}, "hops": [{"hop": 1, "between": ["B", "B"], "largest_moves": "Ti by 2.0 Å", "r2SCAN_energies_along_it_eV": [0.96, 1.02, 1.0, 1.02, 1.0, 0.96], "is_the_highest": true}], "a_sequence_of_hops_that_repeats": [1], "at_the_highest_saddle": "Nearest to the guest are 4 Se at 2.35 to 2.55 Å.", "r2SCAN_top_of_the_lowest_path_found_that_passes_through_A_as_relaxed_eV": 1.1}, "r2SCAN_as_relaxed_by_sites_in_the_supercell_eV": {"72": 1.15, "192": 1.01, "72, for the larger cell's form and saddle": 1.11}, "structures": {"about": "The cells are the host's measured ones. The atoms are those within 4.5 Å of the guest, in Å from it, as r²SCAN relaxed them. The saddle needn't lie beside the lowest form.", "space_group": "P6_3/mmc (194)", "conventional_cell_ang": [[3.282, 0.0, 0.0], [-1.641, 2.842, 0.0], [0.0, 0.0, 12.96]], "supercell_ang": [[13.128, 0.0, 0.0], [-6.564, 11.369, 0.0], [0.0, 0.0, 25.92]], "lowest_form": ["Ti 0.00 0.00 0.00", "Se 0.00 -1.94 -1.67", "Se 0.00 1.94 1.67", "Se 1.68 -0.97 1.67", "Se -1.68 0.97 -1.67", "Se -1.68 -0.97 1.67", "Se 1.68 0.97 -1.67", "W 1.66 0.96 3.31", "W -1.66 -0.96 -3.32", "W 0.00 -1.92 3.32", "W 1.66 -0.96 -3.32", "W -1.66 0.96 3.32", "W 0.00 1.92 -3.32", "Se 3.28 1.90 1.62", "Se -3.28 -1.89 -1.62", "Se 3.29 -1.89 -1.62", "Se -3.29 1.90 1.62", "Se 0.00 -3.79 1.62", "Se 0.00 3.79 -1.62"], "highest_saddle": ["Ti 0.00 0.00 0.00", "Se 1.47 0.85 1.62", "Se -0.65 -0.38 -2.23", "Se -0.32 -2.10 1.40", "Se -1.98 0.77 1.40", "W -0.32 -0.19 3.11", "Se 2.72 -0.31 -1.89", "Se 1.09 2.51 -1.89", "Se 1.11 -3.13 -1.94", "Se -2.16 2.53 -1.94", "W 1.14 0.66 -3.63", "Se 2.94 -2.08 1.41", "Se -0.34 3.59 1.41", "Se -2.14 -3.14 -1.95", "Se -3.79 -0.28 -1.95", "W 3.02 -0.24 3.16", "W 1.30 2.74 3.16", "W -0.51 -2.30 -3.71", "W -2.25 0.71 -3.71", "Se -3.65 -2.10 1.35"]}, "notes_on_the_results": {"doubts": ["r²SCAN's barrier changed by -0.13 eV from the smaller supercell to the larger, so it may not be converged in the cell's size. The larger has twice as many layers but is only 15% wider, so the guest is hardly more dilute along them."]}, "warnings_in_any_run_including_those_set_aside": {"cutoff_below_recommended": "The cutoff of 420 eV is below the recommended 500 eV.", "changed_orbitals": "An atom's p, d or f electrons moved to other orbitals or atoms between two SCF runs.", "lost_moment": "An atom or the cell lost its initial magnetic moment.", "changed_spin": "The magnetic moment of an atom or the cell changed by 0.3 Bohr magnetons between two SCF runs.", "neb_electronic_states": "The barrier may be based on energies from two different electronic states.", "neb_end_point": "The last end point has a residual force of 0.0552 eV/Å, so the barrier from this end point is underestimated."}, "run_times": ["a first look at one charge, with several r²SCAN relaxations side by side, in our DFT code (73 atoms): 1,215 s on 16 vCPUs (AMD EPYC).", "a stretch of the search, which is many r²SCAN relaxations and elastic bands, in our DFT code, 3 runs (73 atoms): 6,448 to 7,366 s each on 16 vCPUs (AMD EPYC).", "r²SCAN single point, in our DFT code, 4 runs (73 atoms): 19 to 45 s each on 16 vCPUs (AMD EPYC).", "a stretch of the search, which is many r²SCAN relaxations and elastic bands, in our DFT code, 2 runs (193 atoms): 6,067 to 10,571 s each on 32 vCPUs (Intel Xeon).", "r²SCAN single point, at the higher cutoff and on the finer mesh, in our DFT code, 3 runs (193 atoms): 679 to 900 s each on 32 vCPUs (AMD EPYC, Intel Xeon).", "relaxations in r²SCAN and then in HSE06, in our DFT code (73 atoms): 550 s on 16 vCPUs (AMD EPYC).", "elastic bands in r²SCAN and then in HSE06, with their ends' relaxations, in our DFT code, 2 runs (73 atoms): 2,061 to 2,450 s each on 16 vCPUs (AMD EPYC).", "elastic bands in r²SCAN and then in HSE06, with their ends' relaxations, in our DFT code (73 atoms): 1,971 s on 32 vCPUs (Intel Xeon).", "HSE06 single point, in our DFT code (73 atoms): 349 s on 16 vCPUs (AMD EPYC)."]}